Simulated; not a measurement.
{"formula": "Sc3Pd4Sn", "space_group": "P4/mmm", "property": "Mössbauer parameters", "of": {"nucleus": "119Sn"}, "method": {"name": "r²SCAN", "program": "dft", "known_error": "In our tests its isomer shifts missed 27 measured ones by 0.12 mm/s on average, and its splittings were typically a quarter off, and too large for tin(II)."}, "notes": ["The parameters are for atoms at rest. Velocities are for the γ ray of 23.87 keV. The splitting has the sign of eQVzz, for the excited level's tabulated quadrupole moment Q of −132 mb (Stone, IAEA, INDC(NDS)-0833, 2021).", "The isomer shift is against CaSnO₃ or SnO₂, from the density at the nucleus by a straight line that is fitted to the measured shifts of 27 sites. How well it ranks similar crystals hasn't been tested.", "Spin–orbit coupling is left out, which can move the gradients at and beside Sn. In our tests it moved some heavy elements' by next to nothing, and Bi's in Bi₂Se₃ by over half."], "structure": {"cell": {"a": 4.641, "c": 6.594}, "sites": [["Sc", "1a", 0, 0, 0], ["Sc", "1b", 0, 0, 0.5], ["Sc", "1c", 0.5, 0.5, 0], ["Pd", "4i", 0, 0.5, 0.2407], ["Sn", "1d", 0.5, 0.5, 0.5]], "relaxed_in": "r²SCAN", "starting_structure": "a calculated one from the Alexandria database"}, "values": {"sites": {"Sn": {"isomer_shift_mm_per_s": 1.54, "quadrupole_splitting_mm_per_s": -0.32, "Vzz_1e21_V_per_m2": 3.82, "asymmetry": 0, "Vzz_axis": "along c"}}}, "ground_state": {"method": "r²SCAN", "program": "dft", "energy_above_hull_meV_per_atom": 38, "magnetic_order": "none"}, "notes_on_the_results": {"notes": ["By Löwdin's projections, Sn's valence shell holds 1.41 s and 3.15 p electrons, of which the p orbital along the axis of Vzz holds 1.00 electrons, and the two across it 1.08 each on average. These counts move charge from anions to cations, so they compare only between sites with like neighbours, and to about 0.03 electron. In our tests an imbalance of under 0.2 electron followed the gradient poorly. In a few test crystals an s electron was worth about +3.6 mm/s of shift, and a p electron −0.4."]}, "run_times": {"this_property": ["r²SCAN single point with electric field gradients (8 atoms, 2,704 k-points): 19 s on 16 vCPUs (AMD EPYC).", "r²SCAN single point with electric field gradients (8 atoms, 1,372 k-points): 23 s on 4 vCPUs (AMD EPYC).", "r²SCAN single point (8 atoms, 640 k-points): 40 s on 4 vCPUs (Intel Xeon).", "Together these used 9.3 vCPU-minutes."]}}